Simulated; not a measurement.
{"formula": "MgIn2SnAs4", "space_group": "I-42m", "property": "point defect", "of": {"defect": "Zn on In's site"}, "method": {"name": "r²SCAN+rVV10 supercell at one k-point, searched from several starting structures in PBEsol, corrected for its size, and set against HSE06's band edges", "program": "VASP 6.6.1, with our DFT code for the band edges and the permittivity, and pydefect 0.10.1 for the correction", "known_error": "Twenty-four acceptors' levels were 0.26 eV from measured ones on average, and mostly too deep; formation energies were 0.5 eV off for Schottky and Frenkel pairs, nearly all in halides, and a like calculation of neutral oxygen vacancies was 0.8 eV off."}, "notes": ["Charges from +1 to −1 were calculated, in a supercell of 48 atoms whose images lie 11.3 Å apart. There, at one mean-value k-point, away from Γ, VASP relaxed eight defect structures with PBEsol, and then, with r²SCAN+rVV10, the best at each charge that the defect held. A relaxation stops, often at its first step in the second functional, once it is predicted to gain under 4 meV more in the first or 8 meV in the second, and that gain is counted. One that runs out of steps may have up to 50 meV left. The size correction (after Kumagai and Oba) uses a static permittivity of 13.5 to 13.7 by axis.", "Only the nearest neighbours are listed, so longer bonds may be left out."], "caution": "The crystal's structure or ground state is in some doubt; see the notes after the results.", "values": {"host_band_gap_eV": 0.92, "stable_charges": [0, -1], "transition_levels": [{"charges": "0/-1", "above_valence_band_eV": 0.03, "below_conduction_band_eV": 0.89, "kind": "shallow acceptor"}], "formation_energy_with_fermi_level_at_valence_band_top_eV": {"0": 1.07, "-1": 1.1}, "formation_energy_with_fermi_level_in_mid_gap_eV": 0.64, "growth_for_these_energies": {"favours_the_defect": "most", "chemical_potentials_from_elements_at_0_K_eV": {"Zn": -0.64, "In": -0.66}, "in_equilibrium_with": ["solid InAs from the Materials Project", "solid Mg₃As₂ from the Materials Project", "solid MgAs₄ from the Materials Project", "solid ZnSnAs₂ from the Materials Project"]}}, "structure": {"cell": {"a": 6.075, "c": 12.02}, "sites": [["Mg", "2a", 0, 0, 0], ["In", "4d", 0, 0.5, 0.25], ["Sn", "2b", 0, 0, 0.5], ["As", "8i", 0.2493, 0.2493, 0.1229]], "relaxed_in": "r²SCAN+rVV10", "starting_structure": "a calculated one, made by putting other elements into a structure from the Materials Project or the Crystallography Open Database and relaxing it with the learned potential PET-OMat"}, "ground_state": {"method": "r²SCAN+rVV10", "program": "our DFT code", "energy_above_hull_meV_per_atom": 0, "magnetic_order": "none"}, "notes_on_the_results": {"notes": ["Aligned by the mean electrostatic potential, HSE06's valence-band top lies 0.16 eV below r²SCAN+rVV10's, and its conduction-band bottom 0.13 eV above r²SCAN+rVV10's, whose gap is 0.63 eV with the supercell's settings. These values leave out spin–orbit coupling, which narrows the ground state's gap by 0.10 eV. Unless it is said below, a deep level stays put while those edges move, so its depth changes by that edge's shift.", "The level (0/−1) is shallow: no deeper state of its hole was found by a search that began in PBEsol, and a hydrogen-like model with a calculated band mass of 0.39 free-electron masses binds it by roughly 0.029 eV.", "At a charge of −1, it has 4 As at 2.46 Å, where In had 4 As at 2.64 Å.", "The remaining notes are on the crystal's structure and ground state.", "At its size, the gap in r²SCAN+rVV10 is typically 20 to 40% too narrow, by our tests, and can be under half the real one."]}, "run_times": {"this_property": ["Our DFT code, r²SCAN single point, 2 runs (8 atoms): 7 s (75 k-points) and 7 s (200 k-points) on 4 vCPUs.", "Our DFT code, r²SCAN single point with band energies, 3 runs (8 atoms): from 8 s (5×5×5 k-mesh, bands at 3 k-points) to 20 s (5×5×5 k-mesh, bands at 70 k-points) on 4 vCPUs, summing to 36 s.", "Our DFT code, HSE06 single point (8 atoms, 75 k-points): 20 s on 16 vCPUs (AMD EPYC).", "Our DFT code, r²SCAN DFPT Γ-point phonons, permittivity and Born charges with their ground state (8 atoms, 200 k-points, further k-points of its own for the field's response): 6 s on one H100 GPU.", "pydefect, finite-size charge corrections, 7 runs: 2 to 3 s each on 4 vCPUs (AMD EPYC), summing to 15 s.", "Its runs, timed or not, include those on the perfect crystal, and any on an element, but not those behind its hull of competing phases."]}}